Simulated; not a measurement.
{"formula": "Nb2P4O15", "space_group": "P2_1", "property": "dielectric response", "method": {"name": "r²SCAN perturbation theory, at 0 K", "program": "dft", "known_error": "In our tests against measurements, in r²SCAN, electronic permittivities under 5, in transition metals' compounds, were typically 10% off (4 crystals), and static ones under 20 were 4% off (85, mostly measured at room temperature)."}, "notes": ["The indices and the reflectance, at normal incidence, hold well below the gap and above the vibrations, and the polarisability is by Clausius and Mossotti's relation. A single permittivity is a mean over directions, and the single index and the reflectance follow from the mean electronic permittivity. The principal indices are listed lowest first, and the birefringence is their spread.", "Tensors have x along a and y in the plane of a and b, and a Born tensor is that of the atom at its site's listed position, with a row for each direction of the field. An element's sites are numbered in the structure's order.", "The listed frequencies are harmonic, at Γ and transverse, with each degenerate set given once. Stability away from Γ wasn't calculated.", "The static permittivity is for a cell that keeps its shape, so it leaves out any part from a piezoelectric strain.", "The remaining notes are on the crystal's structure and ground state.", "In a wide-gap oxide of Ti, V, Nb, Ta, Mo or W, the gap in r²SCAN is typically 0 to 15% below the measured edge of absorption, by our tests."], "structure": {"cell": {"a": 8.435, "b": 6.649, "c": 10.951, "beta": 105.79}, "sites": [["Nb", "2a", 0.1961, 0, 0.4017], ["Nb", "2a", 0.2158, 0.9766, 0.8975], ["P", "2a", 0.1732, 0.6731, 0.1432], ["P", "2a", 0.1901, 0.2971, 0.6577], ["P", "2a", 0.413, 0.6149, 0.6113], ["P", "2a", 0.4163, 0.3512, 0.1456], ["O", "2a", 0.0153, 0.5566, 0.094], ["O", "2a", 0.0355, 0.4152, 0.5983], ["O", "2a", 0.1606, 0.2149, 0.3159], ["O", "2a", 0.1707, 0.809, 0.7769], ["O", "2a", 0.1735, 0.809, 0.2534], ["O", "2a", 0.1993, 0.2271, 0.7909], ["O", "2a", 0.2193, 0.1273, 0.5739], ["O", "2a", 0.2218, 0.7826, 0.0376], ["O", "2a", 0.2815, 0.7108, 0.5113], ["O", "2a", 0.3089, 0.1986, 0.0661], ["O", "2a", 0.319, 0.5193, 0.1975], ["O", "2a", 0.3451, 0.4425, 0.6823], ["O", "2a", 0.4463, 0.0215, 0.4294], ["O", "2a", 0.464, 0.957, 0.9143], ["O", "2a", 0.4818, 0.7692, 0.7213]], "relaxed_in": "r²SCAN", "starting_structure": "a calculated one from the Materials Project"}, "values": {"static_permittivity": 7.2, "electronic_permittivity": 2.84, "ionic_permittivity": 4.36, "refractive_index": 1.69, "principal_refractive_indices": [1.671, 1.676, 1.711], "birefringence": 0.04, "reflectance_below_the_gap": 0.065, "electronic_polarisability_Å3_per_formula_unit": 26.8, "static_permittivity_tensor": [[7.96, 0, -0.67], [0, 6.6, 0], [-0.67, 0, 7.05]], "electronic_permittivity_tensor": [[2.89, 0, -0.06], [0, 2.81, 0], [-0.06, 0, 2.83]], "born_charges_e": [{"site": "Nb1", "mean": 5.41, "tensor": [[5.63, -0.05, -0.29], [0.75, 5.09, 0.93], [-0.14, 0.48, 5.51]]}, {"site": "Nb2", "mean": 5.32, "tensor": [[5.59, 0.15, -0.3], [-0.79, 4.99, -0.39], [-0.32, -1.12, 5.39]]}, {"site": "P1", "mean": 4.66, "tensor": [[4.69, 0.23, 0.28], [0.13, 4.67, -0.22], [-0.97, 0.14, 4.61]]}, {"site": "P2", "mean": 4.48, "tensor": [[4.53, -0.46, 0.28], [0.16, 4.56, -0.51], [-0.7, 0.56, 4.36]]}, {"site": "P3", "mean": 4.15, "tensor": [[4.54, -0.01, -0.63], [-0.29, 4.1, -0.24], [0.38, 0.53, 3.82]]}, {"site": "P4", "mean": 4.09, "tensor": [[4.44, 0.21, -0.74], [-0.02, 3.99, -0.17], [0.47, -0.04, 3.84]]}, {"site": "O1", "mean": -2.07, "tensor": [[-3.53, -1.07, -0.34], [-1.18, -1.57, -0.23], [-0.02, -0.2, -1.11]]}, {"site": "O2", "mean": -2.06, "tensor": [[-3.49, 1.15, -0.45], [1.19, -1.57, 0.4], [-0.17, 0.13, -1.12]]}, {"site": "O3", "mean": -1.19, "tensor": [[-0.74, 0.02, 0.03], [-0.08, -1.73, 0.61], [0.05, 0.63, -1.11]]}, {"site": "O4", "mean": -1.17, "tensor": [[-0.74, 0.02, 0.06], [0.07, -1.31, -0.71], [0.05, -0.65, -1.45]]}, {"site": "O5", "mean": -2.11, "tensor": [[-1.17, 0.19, 0.28], [0.18, -2.15, -1.53], [0.48, -1.63, -3.0]]}, {"site": "O6", "mean": -2.0, "tensor": [[-1.14, -0.13, 0.23], [-0.14, -2.14, 1.45], [0.36, 1.28, -2.72]]}, {"site": "O7", "mean": -2.08, "tensor": [[-1.28, 0.61, 0.67], [0.4, -1.97, -1.31], [0.66, -1.47, -2.98]]}, {"site": "O8", "mean": -2.2, "tensor": [[-1.47, -0.63, 0.77], [-0.56, -2.11, 1.49], [0.95, 1.6, -3.03]]}, {"site": "O9", "mean": -1.73, "tensor": [[-1.39, 0.4, -0.32], [0.48, -1.98, 0.82], [-0.53, 0.88, -1.81]]}, {"site": "O10", "mean": -1.7, "tensor": [[-1.29, -0.47, -0.29], [-0.39, -1.87, -0.84], [-0.41, -0.93, -1.94]]}, {"site": "O11", "mean": -2.01, "tensor": [[-2.41, 1.33, 0.04], [1.28, -2.49, 0.06], [0, 0.07, -1.12]]}, {"site": "O12", "mean": -1.99, "tensor": [[-2.42, -1.33, 0.29], [-1.28, -2.44, 0.44], [0.11, 0.09, -1.1]]}, {"site": "O13", "mean": -1.97, "tensor": [[-3.68, -0.71, 0.21], [-0.73, -1.18, -0.02], [0.11, 0.11, -1.04]]}, {"site": "O14", "mean": -1.91, "tensor": [[-3.51, 0.7, 0.47], [0.69, -1.2, -0.12], [0.2, -0.06, -1.02]]}, {"site": "O15", "mean": -1.93, "tensor": [[-1.12, -0.1, -0.25], [-0.2, -1.7, -1.27], [-0.57, -1.23, -2.96]]}], "infrared_active_frequencies_cm-1": [59, 69, 73, 79, 85, 88, 91, 101, 103, 107, 112, 118, 120, 128, 137, 138, 144, 158, 159, 164, 172, 174, 176, 186, 193, 197, 204, 204, 209, 214, 218, 220, 224, 234, 242, 255, 258, 258, 262, 263, 266, 272, 284, 292, 292, 299, 300, 313, 319, 322, 328, 342, 345, 351, 356, 369, 375, 387, 388, 388, 390, 404, 404, 411, 414, 430, 443, 446, 450, 479, 482, 498, 500, 506, 521, 527, 533, 548, 558, 589, 593, 598, 599, 602, 609, 611, 616, 706, 708, 735, 743, 763, 764, 968, 973, 984, 986, 992, 995, 999, 1003, 1026, 1027, 1072, 1073, 1084, 1093, 1094, 1116, 1122, 1123, 1132, 1135, 1150, 1168, 1170, 1174, 1189, 1215, 1241, 1262, 1287, 1298], "permittivity_that_each_adds": [0.01, 0.0, 0.02, 0.0, 0.0, 0.01, 0.0, 0.0, 0.0, 0.02, 0.0, 0.04, 0.0, 0.02, 0.01, 0.0, 0.0, 0.03, 0.0, 0.02, 0.02, 0.0, 0.0, 0.03, 0.02, 0.03, 0.23, 0.11, 0.0, 0.03, 0.0, 0.03, 0.0, 0.08, 0.0, 0.13, 0.0, 0.01, 0.18, 0.4, 0.1, 0.0, 0.46, 0.2, 0.02, 0.21, 0.05, 0.04, 0.11, 0.01, 0.0, 0.04, 0.04, 0.03, 0.03, 0.04, 0.05, 0.01, 0.0, 0.03, 0.03, 0.02, 0.0, 0.0, 0.0, 0.0, 0.0, 0.0, 0.01, 0.17, 0.1, 0.0, 0.0, 0.0, 0.01, 0.02, 0.0, 0.07, 0.0, 0.0, 0.0, 0.0, 0.01, 0.0, 0.0, 0.01, 0.01, 0.0, 0.0, 0.01, 0.0, 0.0, 0.0, 0.11, 0.1, 0.03, 0.06, 0.0, 0.0, 0.0, 0.01, 0.01, 0.15, 0.02, 0.18, 0.05, 0.0, 0.0, 0.01, 0.01, 0.0, 0.0, 0.0, 0.0, 0.04, 0.0, 0.06, 0.0, 0.01, 0.0, 0.02, 0.01, 0.0], "other_optical_frequencies_cm-1": [], "highest_polar_longitudinal_frequency_cm-1": 1317}, "ground_state": {"method": "r²SCAN", "program": "dft", "energy_above_hull_meV_per_atom": 15, "magnetic_order": "none"}, "notes_on_the_results": {"notes": ["Of the 4.36 that the ions add to the mean permittivity, 0.46 comes from the vibration at 284 cm⁻¹ (kinetic energy 57% O and 38% Nb) and 0.40 from that at 263 cm⁻¹ (64% O and 33% Nb). The lowest vibration that adds 0.1 or more is at 204 cm⁻¹ (70% O and 21% Nb), and adds 0.23. The polar vibrations' mean frequency, weighted by what each adds and taken over inverse squares, is 291 cm⁻¹. That leaves out those under 118 cm⁻¹, which together add only 0.07.", "The lowest optical vibration's kinetic energy is 69% O and 22% Nb, and the highest one's 61% O and 39% P.", "The remaining notes are on the crystal's structure and ground state.", "The crystal's relaxation began in space group P1 with 42 atoms in the primitive cell, and ended within 0.03 Å of the higher symmetry of space group P2_1."]}, "run_times": {"this_property": ["r²SCAN DFPT Γ-point phonons, permittivity and Born charges with their ground state (42 atoms, 18 k-points, further k-points of its own for the field's response): 4.5 min on 16 vCPUs (AMD EPYC)."]}}